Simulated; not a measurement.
{"formula": "Li4RhF7", "space_group": "F-43m", "property": "relaxed structure and formation energy", "method": {"name": "r²SCAN", "program": "dft", "known_error": "On oxides and halides in our tests, it missed measured formation enthalpies by 0.07 eV per atom and volumes by 1% on average. Its competing phases and elements may have used any of our builds. Put on one zero, their energies agreed within 0.13 meV per atom in nine of ten, but about one magnetic run in fifty ended in another state."}, "notes": ["A learned potential took the relaxation's first steps, and DFT finished it. No distortion of lower symmetry was looked for, except any that an order of spins or orbitals brings, so the crystal may be unstable against one.", "The hull is built from a list of measured and predicted phases of these elements, in the same method. Most of those were relaxed by a learned potential and then loosely by DFT, which in a few left the potential's cell as it was.", "In our tests the cohesive energies of 22 transition metals missed by 0.4 eV per atom on average, and a compound carries its elements' errors in proportion.", "A label such as F1 counts that element's sites, in the structure's order.", "The formation energy is relative to bcc Li, fcc Rh and F₂ molecules.", "Our list of phases has no other structure of this formula, so none was compared.", "In our tests on compounds of Rh, Ir, Pd, Pt or Au with oxygen or a halogen, the gap in r²SCAN was typically 30 to 50% narrower than HSE06's, which may itself be too wide."], "values": {"formation_energy_eV_per_atom": -2.702, "energy_above_hull_meV_per_atom": 36, "cohesive_energy_eV_per_atom": 4.19, "band_gap_eV": 2.39, "gap_is_direct": true, "least_direct_gap_eV": 2.39, "density_g_per_cm3": 3.04, "volume_Å3_per_atom": 12.01, "magnetic_order": "none", "dimensions_of_bonding": 3, "is_polar": false, "nearest_neighbours_Å": {"Li–F": 1.77, "Rh–F": 2.0}, "neighbours": {"Li": "4 F (1 at 1.77 and 3 at 1.86 Å) [LiF₄ tetrahedron]", "Rh": "6 F at 2.00 Å [RhF₆ octahedron]", "F1": "4 Li at 1.77 Å", "F2": "2 Li at 1.86 Å and 1 Rh at 2.00 Å"}, "shortest_distances_of_other_pairs_Å": {"Li–Li": 2.89, "Li–Rh": 3.45}, "lowest_mixture_of_other_formulas": [{"formula": "Li3RhF6", "space_group": "P-3c1", "share_of_atoms": 0.833, "formation_energy_eV_per_atom": -2.652, "structure_is_by_analogy": true}, {"formula": "LiF", "space_group": "Fm-3m", "share_of_atoms": 0.167, "formation_energy_eV_per_atom": -3.171, "structure_is_from": "the Materials Project"}], "energy_above_that_mixture_meV_per_atom": 36}, "structure": {"cell": {"a": 8.324}, "sites": [["Li", "16e", 0.3729, 0.3729, 0.3729], ["Rh", "4a", 0, 0, 0], ["F", "4c", 0.25, 0.25, 0.25], ["F", "24f", 0.2399, 0, 0]], "relaxed_in": "r²SCAN", "before_relaxation": {"source": "a calculated one, made by putting other elements into a structure from the Materials Project or the Crystallography Open Database and relaxing it with the learned potential PET-OMat", "space_group": "F-43m", "cell": {"a": 8.45}, "sites": [["Li", "16e", 0.3724, 0.3724, 0.3724], ["Rh", "4a", 0, 0, 0], ["F", "4c", 0.25, 0.25, 0.25], ["F", "24f", 0.239, 0, 0]]}}, "notes_on_the_results": {"notes": ["Through its 4 F, Li shares corners with 6 Li (Li–F–Li 107 to 109°) and 3 Rh. Through its 6 F, Rh shares corners with 12 Li.", "No moments survive from a start with parallel spins.", "The band gap is direct, at X."]}, "run_times": {"relaxation_and_ground_state": ["r²SCAN single point, 2 runs (12 atoms): 9 s (7×7×7 k-mesh) and 10 s (4×4×4 k-mesh, spin-polarised) on 4 vCPUs (Intel Xeon).", "r²SCAN relaxation (12 atoms, 4×4×4 k-mesh, 5 steps): 5 s on 4 vCPUs (Intel Xeon).", "r²SCAN single point with band energies, 3 runs (12 atoms, 4×4×4 k-mesh): from 10 s (bands at 26 k-points) to 14 s (bands at 34 k-points) on 4 vCPUs (Intel Xeon), summing to 35 s.", "Together these used 3.9 vCPU-minutes."]}}